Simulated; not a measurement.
{"formula": "BaMg2As2", "space_group": "P-3m1", "property": "self-trapping of a carrier as a small polaron", "of": {"carrier": "hole"}, "method": {"name": "r²SCAN+rVV10 supercell at one k-point, searched from several distortions in PBEsol, with the carrier's self-interaction avoided by taking its energy from an orbital of the distorted, neutral cell and its forces from a run with a twentieth of it", "program": "VASP 6.6.1, with our DFT code for the permittivities", "known_error": "In 34 cases in oxides and halides, of which only three were free holes, it agreed with measurement on whether a carrier traps itself."}, "notes": ["A starting distortion around a single atom was calculated for As, and for no other element.", "The remaining notes are on the crystal's structure and ground state.", "The gap in r²SCAN+rVV10 is typically 20 to 30% too narrow, by our tests."], "values": {"trapping_energy_eV": 0.0}, "structure": {"cell": {"a": 4.47, "c": 7.724}, "sites": [["Ba", "1a", 0, 0, 0], ["Mg", "2d", "1/3", "2/3", 0.3772], ["As", "2d", "1/3", "2/3", 0.7265]], "relaxed_in": "r²SCAN+rVV10", "starting_structure": "a calculated one from the Materials Project"}, "ground_state": {"method": "r²SCAN+rVV10", "program": "our DFT code", "energy_above_hull_meV_per_atom": 0, "magnetic_order": "none"}, "notes_on_the_results": {"notes": ["The supercell has 50 atoms, and its images lie 10.9 Å apart. In that cell, at one mean-value k-point, away from Γ, VASP relaxed one starting distortion with PBEsol, in which it never bound the hole, and then that one with r²SCAN+rVV10. In r²SCAN+rVV10, at that k-point, the undistorted cell's highest filled orbital is 89% on As and 7% on Ba, counting only what lies within spheres about the atoms.", "No self-trapped hole was found. From the likeliest starting structure it spread too far to count as localised in both functionals, even when the forces that it exerts on the atoms were artificially increased. So the trapping energy is given as 0. A large polaron, wider than the cell, isn't ruled out."]}, "run_times": {"this_property": ["Our DFT code, r²SCAN single point, 2 runs (5 atoms): 5 s (75 k-points) and 10 s (375 k-points) on 4 vCPUs (AMD EPYC).", "Our DFT code, r²SCAN single point with band energies, 3 runs (5 atoms, 75 k-points): from 6 s (bands at 12 k-points) to 11 s (bands at 68 k-points) on 4 vCPUs (AMD EPYC), summing to 26 s.", "Our DFT code, r²SCAN DFPT Γ-point phonons, permittivity and Born charges with their ground state (5 atoms, 144 k-points, 320-point k-mesh for the density and further k-points of its own for the field's response): 25 s on 16 vCPUs (AMD EPYC).", "pydefect, finite-size charge corrections, 2 runs: 2 to 3 s each on 4 vCPUs."]}}